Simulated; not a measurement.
{"formula": "Ag2ZnSiS4", "space_group": "Pmn2_1", "property": "phonon spectrum", "method": {"name": "harmonic phonons by finite displacements in r²SCAN", "program": "The DFT code for the forces and phonopy 4.13 for the interpolation, with our own scripts for the force constants and sums", "known_error": "In our tests of r²SCAN on insulators without moments, the highest optical frequency at Γ, without any longitudinal shift, was typically 1.3% from the measured one (91 crystals) and the entropy at 298 K 1.2% (62), with nine in ten within about 6 and 4%, but one soft polar mode was 30% too low."}, "notes": ["The force constants are from frozen waves at 8 distinct wavevectors, on a superlattice that is at least 12 Å across.", "The LO–TO splitting is from Born charges and ε∞ found by perturbation theory with r²SCAN.", "The optical frequencies at Γ are without the shift of the longitudinal modes.", "The sums over the modes are given whether or not the crystal survives to each temperature, and leave out anharmonicity and thermal expansion.", "An instability between the calculated wavevectors could be missed, as could a weak one to a uniform strain.", "The Debye temperature is that of a Debye spectrum with the same mean frequency, and can lie far from the usual one, which rests on the sound waves.", "The dispersion's lines are in the reciprocal axes of the conventional cell, and run from Γ up to the wave that doubles the primitive cell. A point with * is interpolated, which is least sure for the lowest branches, and can make a real mode imaginary. At ζ = 0 the longitudinal modes have their shift for that direction.", "Wavevectors q are in the reciprocal axes of the conventional cell.", "The remaining notes are on the crystal's structure and ground state.", "r²SCAN puts Cu's and Ag's filled d levels too high, so such a compound's gap is typically 0.6 to 1.1 eV too narrow, and can close."], "structure": {"cell": {"a": 7.321, "b": 7.045, "c": 6.444}, "sites": [["Ag", "4b", 0.2395, 0.1662, 0], ["Zn", "2a", 0, 0.3614, 0.4809], ["Si", "2a", 0, 0.6637, 0.9849], ["S", "2a", 0, 0.3909, 0.8452], ["S", "2a", 0, 0.6522, 0.3152], ["S", "4b", 0.2387, 0.8196, 0.8904]], "relaxed_in": "r²SCAN", "starting_structure": "a calculated one from the Open Quantum Materials Database"}, "values": {"has_imaginary_modes": false, "highest_frequency_cm-1": 549, "optical_frequencies_at_gamma_cm-1": [35, 42, 46, 47, 51, 52, 61, 65, 66, 74, 82, 96, 105, 108, 113, 153, 169, 169, 173, 186, 186, 200, 223, 229, 235, 241, 244, 246, 268, 271, 288, 290, 292, 299, 305, 318, 318, 393, 395, 472, 484, 494, 507, 509, 527], "highest_longitudinal_frequency_at_gamma_cm-1": 549, "frequencies_at_zone_boundary_cm-1": {"q = (0, 1/2, 0)": [29, 30, 35, 39, 43, 46, 47, 51, 53, 63, 72, 75, 80, 84, 100, 102, 105, 110, 160, 169, 175, 180, 187, 188, 189, 219, 229, 234, 236, 249, 254, 259, 273, 285, 286, 293, 301, 308, 318, 319, 392, 395, 472, 488, 498, 503, 511, 549], "q = (1/2, 1/2, 0)": [33, 33, 36, 36, 45, 45, 53, 53, 68, 68, 71, 71, 96, 96, 104, 104, 122, 122, 166, 166, 178, 178, 188, 188, 211, 211, 230, 230, 242, 242, 254, 254, 276, 276, 294, 294, 302, 302, 316, 316, 390, 390, 484, 484, 498, 498, 526, 526], "q = (0, 0, 1/2)": [34, 34, 40, 40, 44, 44, 51, 51, 62, 62, 62, 62, 76, 76, 106, 106, 119, 119, 161, 161, 180, 180, 188, 188, 208, 208, 232, 232, 249, 249, 257, 257, 280, 280, 291, 291, 301, 301, 312, 312, 396, 396, 479, 479, 511, 511, 531, 531], "q = (1/2, 0, 1/2)": [36, 36, 43, 43, 48, 48, 54, 54, 59, 59, 67, 67, 100, 100, 106, 106, 128, 128, 171, 171, 181, 181, 185, 185, 213, 213, 232, 232, 249, 249, 252, 252, 273, 273, 294, 294, 303, 303, 311, 311, 392, 392, 491, 491, 497, 497, 527, 527], "q = (0, 1/2, 1/2)": [37, 37, 39, 39, 48, 48, 50, 50, 59, 59, 73, 73, 75, 75, 103, 103, 123, 123, 168, 168, 175, 175, 189, 189, 209, 209, 237, 237, 247, 247, 249, 249, 280, 280, 290, 290, 303, 303, 310, 310, 395, 395, 480, 480, 509, 509, 530, 530], "q = (1/2, 1/2, 1/2)": [37, 37, 38, 38, 51, 51, 53, 53, 59, 59, 68, 68, 101, 101, 106, 106, 131, 131, 173, 173, 183, 183, 188, 188, 217, 217, 231, 231, 245, 245, 251, 251, 273, 273, 292, 292, 304, 304, 308, 308, 391, 391, 495, 495, 496, 496, 526, 526], "q = (1/2, 0, 0)": [38, 38, 40, 40, 45, 45, 49, 49, 58, 58, 67, 67, 100, 100, 103, 103, 119, 119, 171, 171, 173, 173, 187, 187, 206, 206, 233, 233, 242, 242, 257, 257, 279, 279, 291, 291, 303, 303, 318, 318, 390, 390, 487, 487, 507, 507, 515, 515]}, "dispersion_cm-1": {"(ζ, 0, 0)": {"ζ = 0": [0, 0, 0, 35, 42, 46, 47, 51, 52, 61, 65, 66, 74, 82, 96, 105, 108, 113, 169, 169, 172, 173, 186, 186, 199, 224, 230, 235, 241, 244, 246, 270, 279, 288, 290, 292, 299, 305, 318, 318, 393, 395, 484, 494, 506, 507, 509, 527], "ζ = 1/4*": [22, 23, 35, 39, 45, 45, 48, 49, 59, 65, 67, 67, 84, 94, 97, 104, 106, 116, 170, 171, 175, 177, 184, 186, 196, 222, 228, 237, 241, 242, 250, 266, 277, 286, 289, 292, 300, 305, 317, 318, 391, 393, 486, 491, 506, 507, 510, 523], "ζ = 1/2": [38, 38, 40, 40, 45, 45, 49, 49, 58, 58, 67, 67, 100, 100, 103, 103, 119, 119, 171, 171, 173, 173, 187, 187, 206, 206, 233, 233, 242, 242, 257, 257, 279, 279, 291, 291, 303, 303, 318, 318, 390, 390, 487, 487, 507, 507, 515, 515]}, "(0, ζ, 0)": {"ζ = 0": [0, 0, 0, 35, 42, 46, 47, 51, 52, 61, 65, 66, 74, 82, 96, 105, 108, 115, 153, 169, 173, 179, 186, 186, 200, 223, 229, 235, 241, 244, 246, 268, 271, 288, 290, 292, 300, 305, 318, 324, 393, 396, 472, 484, 494, 509, 512, 549], "ζ = 1/4*": [20, 21, 36, 41, 45, 46, 49, 52, 56, 56, 65, 69, 72, 83, 98, 104, 107, 112, 156, 172, 172, 178, 185, 187, 196, 221, 229, 237, 237, 246, 248, 266, 271, 287, 287, 293, 299, 307, 318, 321, 393, 395, 472, 486, 495, 508, 510, 549], "ζ = 1/2": [29, 30, 35, 39, 43, 46, 47, 51, 53, 63, 72, 75, 80, 84, 100, 102, 105, 110, 160, 169, 175, 180, 187, 188, 189, 219, 229, 234, 236, 249, 254, 259, 273, 285, 286, 293, 301, 308, 318, 319, 392, 395, 472, 488, 498, 503, 511, 549]}, "(0, 0, ζ)": {"ζ = 0": [0, 0, 0, 35, 42, 46, 47, 51, 52, 61, 65, 66, 74, 82, 96, 105, 108, 113, 153, 169, 169, 180, 186, 194, 199, 223, 229, 235, 243, 244, 246, 268, 271, 290, 292, 294, 299, 306, 318, 319, 393, 395, 472, 484, 505, 507, 527, 533], "ζ = 1/4*": [24, 24, 36, 41, 44, 46, 49, 55, 59, 61, 61, 64, 73, 80, 95, 105, 107, 118, 155, 166, 174, 179, 193, 194, 196, 218, 230, 234, 245, 248, 249, 265, 273, 287, 290, 292, 300, 305, 315, 316, 395, 395, 474, 483, 507, 510, 528, 533], "ζ = 1/2": [34, 34, 40, 40, 44, 44, 51, 51, 62, 62, 62, 62, 76, 76, 106, 106, 119, 119, 161, 161, 180, 180, 188, 188, 208, 208, 232, 232, 249, 249, 257, 257, 280, 280, 291, 291, 301, 301, 312, 312, 396, 396, 479, 479, 511, 511, 531, 531]}}, "density_of_states": {"bin_width_cm-1": 40, "percent_of_modes": [7, 19, 10, 2, 13, 8, 11, 14, 0, 4, 0, 1, 8, 3]}, "mean_frequency_cm-1": 216, "mean_frequency_by_element_cm-1": {"Ag": 70, "Zn": 138, "Si": 382, "S": 266}, "debye_temperature_of_the_mean_frequency_K": 414, "widest_gap_cm-1": 76, "branch_groups": [{"branches": 18, "range_cm-1": [0, 131], "kinetic_energy_percent": {"Ag": 60, "Zn": 23, "S": 14}}, {"branches": 22, "range_cm-1": [153, 324], "kinetic_energy_percent": {"S": 79}}, {"branches": 2, "range_cm-1": [389, 396], "kinetic_energy_percent": {"S": 98}}, {"branches": 6, "range_cm-1": [472, 549], "kinetic_energy_percent": {"Si": 62, "S": 38}}], "zero_point_energy_meV_per_atom": 40.1, "vibrational_free_energy_meV_per_atom": {"50 K": 39, "100 K": 34, "200 K": 15, "298 K": -15, "600 K": -146, "1000 K": -377}, "vibrational_entropy_J_per_K_mol_atoms": {"50 K": 5.6, "100 K": 12.8, "200 K": 24.4, "298 K": 32.8, "600 K": 49.1, "1000 K": 61.6}, "isochoric_heat_capacity_J_per_K_mol_atoms": {"50 K": 7.6, "100 K": 13.5, "200 K": 19.7, "298 K": 22.2, "600 K": 24.2, "1000 K": 24.7}, "isochoric_specific_heat_at_298_K_J_per_g_K": 0.405, "mean_on_site_force_constant_N_per_m": {"Ag": 48, "Zn": 98, "Si": 286, "S": 157}, "rms_displacement_along_one_axis_at_298_K_Å": {"Ag": 0.166, "Zn": 0.121, "Si": 0.095, "S": 0.11}, "rms_displacement_along_one_axis_at_0_K_Å": {"Ag": 0.054, "Zn": 0.05, "Si": 0.048, "S": 0.052}, "rms_displacement_by_axis_at_298_K_Å": {"Ag": {"a": 0.2, "b": 0.146, "c": 0.145}, "Zn": {"a": 0.118, "b": 0.122, "c": 0.123}, "Si": {"a": 0.093, "b": 0.097, "c": 0.095}, "S": {"a": 0.113, "b": 0.109, "c": 0.109}}}, "ground_state": {"method": "r²SCAN", "program": "dft", "energy_above_hull_meV_per_atom": 14, "magnetic_order": "none"}, "notes_on_the_results": {"notes": ["The zone's boundary is listed only where a wave doubles the cell. The softest mode there has 65% of its kinetic energy on Ag and 21% on S, and moves the atoms mostly along a. Ag moves furthest.", "The remaining notes are on the crystal's structure and ground state.", "The crystal lies 14 meV per atom above another structure of this formula, one from the Materials Project in space group Pc."]}, "run_times": {"this_property": ["r²SCAN single point (16 atoms, 128 k-points): 52 s on 4 vCPUs (AMD EPYC).", "r²SCAN single point, 118 runs: from 18 s (16 atoms, 128 k-points) to 75 s (32 atoms, 64 k-points) on 16 vCPUs (AMD EPYC), summing to 85 min.", "r²SCAN DFPT permittivity and Born charges with their ground state (16 atoms, 48 k-points, 150-point k-mesh for the density and further k-points of its own for the field's response): 85 s on 16 vCPUs (AMD EPYC).", "phonopy, phonon spectrum and thermal properties from given force constants (16 atoms): 5 s on 4 vCPUs (Intel Xeon).", "phonopy, phonon density of states from given force constants (16 atoms): 1 s on 4 vCPUs (Intel Xeon).", "phonopy, phonon dispersion from given force constants (16 atoms): 1 s on 4 vCPUs (Intel Xeon).", "Together these used 23 vCPU-hours."]}}